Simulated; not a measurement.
{"formula": "Li5InCl8", "space_group": "F-43m", "property": "refractive index and optical absorption", "method": {"name": "r²SCAN by independent particles, moved to HSE06's gap, without excitons, local fields, phonons or spin–orbit coupling", "program": "dft", "known_error": "In our tests on 54 crystals with direct gaps over 1.2 eV, it missed the refractive index measured below the gap by 3% on average, while Abbe numbers were about a quarter too high, and absorption near the edge was often only half the measured."}, "notes": ["The onsets share the error of HSE06's gap. In our tests on 31 oxides and halides of Zn, Cd, Ga, In, Ge, Sn or Sb, HSE06's gap was nearly always narrower than the measured one, by 0.55 eV on average.", "The remaining notes are on the crystal's structure and ground state.", "The gap of a halide in r²SCAN is typically 25 to 35% too narrow, by our tests."], "values": {"refractive_index_at_long_wavelengths": 1.7, "electronic_permittivity": 2.9, "refractive_index_at_589_nm": 1.73, "abbe_number": 39, "onset_of_direct_absorption_at_1_per_μm_eV": 4.43, "onset_above_band_gap_eV": 0.55, "onset_of_direct_absorption_at_10_per_μm_eV": 5.93, "direct_absorption_at_589_nm_per_μm": 0, "efficiency_of_an_ideal_solar_cell_0.5_μm_thick_by_direct_absorption_percent": 0.0}, "structure": {"cell": {"a": 10.545}, "sites": [["Li", "4a", 0, 0, 0], ["Li", "16e", 0.6417, 0.6417, 0.6417], ["In", "4c", 0.25, 0.25, 0.25], ["Cl", "16e", 0.3811, 0.3811, 0.3811], ["Cl", "16e", 0.8701, 0.8701, 0.8701]], "relaxed_in": "r²SCAN", "starting_structure": "a calculated one from the Alexandria database"}, "ground_state": {"method": "r²SCAN", "program": "dft", "energy_above_hull_meV_per_atom": 47, "magnetic_order": "none"}, "notes_on_the_results": {"notes": ["Every transition is moved up by 0.84 eV, which makes the least direct gap 3.88 eV, as in HSE06. That is also its band gap.", "The transition across r²SCAN's least direct gap, at Γ, is weak: its Kane energy 2|p|²/m is 0.46 eV, as a mean over polarisations. That is summed over the 3 transitions within about 0.03 eV of the lowest. The first transition at that point whose mean Kane energy is 1 eV or more lies 0.84 eV higher.", "Direct absorption that is under 1 per μm, but can still matter in a thick piece, begins at the least direct gap of 3.88 eV.", "Up to 11 eV, the mean ε₂, smoothed by 0.1 eV, has peaks of 1.2 at 6.3 eV, 2.4 at 7.7 eV and 5.1 at 10.3 eV."]}, "run_times": {"this_property": ["HSE06 single point with band energies (14 atoms, 16 k-points, bands at 2 k-points): 25 s on 16 vCPUs (Intel Xeon).", "r²SCAN single point with independent-particle optics (14 atoms, 4×4×4 k-mesh, 98 bands, k·p interpolation between the k-points): 29 s on 4 vCPUs (Intel Xeon).", "r²SCAN single point with independent-particle optics (14 atoms, 4×4×4 k-mesh, 1 k-point for the optics, 27 empty bands): 13 s on 4 vCPUs (Intel Xeon).", "Together these used 9.5 vCPU-minutes."]}}